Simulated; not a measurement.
{"formula": "Li2CaSiSe4", "space_group": "I-42m", "property": "effective masses", "method": {"name": "r²SCAN without spin–orbit coupling or phonons, as the bare bands' conductivity masses, averaged over each edge's carriers at 300 K", "program": "The DFT code and BoltzTraP2 26.3.1", "known_error": "In our tests against HSE06 with spin–orbit coupling, r²SCAN's mean masses were 8% off for the electrons of 12 semiconductors and 13% off for the holes of nine, which were mostly too light."}, "notes": ["A carrier's mass is the harmonic mean over directions.", "The distance to the next band is the least at one k-point, among the states within 0.1 eV of the edge.", "Coordinates of k are in the reciprocal axes of the conventional cell.", "The remaining notes are on the crystal's structure and ground state.", "The gap in r²SCAN is typically 20 to 30% too narrow, by our tests."], "structure": {"cell": {"a": 6.824, "c": 7.75}, "sites": [["Li", "4d", 0, 0.5, 0.25], ["Ca", "2a", 0, 0, 0], ["Si", "2b", 0, 0, 0.5], ["Se", "8i", 0.1938, 0.1938, 0.3333]], "relaxed_in": "r²SCAN", "starting_structure": "a calculated one, made by putting other elements into a structure from the Materials Project or the Crystallography Open Database and relaxing it with the learned potential PET-OMat"}, "values": {"electron_mass_mₑ": 0.43, "electron_masses_by_direction_mₑ": {"in the ab plane": 0.45, "along c": 0.38}, "electron_density_of_states_mass_mₑ": 0.42, "effective_density_of_conduction_states_at_300_K_per_cm3": 6.8e+18, "conduction_bottom_at": "zone-boundary point k = (0, 0, 1)", "distance_to_the_next_conduction_band_eV": 1.46, "hole_mass_mₑ": 0.63, "hole_masses_by_direction_mₑ": {"in the ab plane": 0.51, "along c": 1.2}, "hole_density_of_states_mass_mₑ": 0.64, "effective_density_of_valence_states_at_300_K_per_cm3": 1.3e+19, "valence_top_at": "zone-boundary point k = (0, 0, 1)", "distance_to_the_next_valence_band_eV": 0.37}, "ground_state": {"method": "r²SCAN", "program": "dft", "energy_above_hull_meV_per_atom": 17, "magnetic_order": "none"}, "run_times": {"this_property": ["r²SCAN single point with band energies, 4 runs (8 atoms, 75 k-points): from 11 s (bands at 19 k-points) to 24 s (bands at 87 k-points) on 4 vCPUs (Intel Xeon), summing to 66 s.", "r²SCAN single point with band energies, 2 runs (8 atoms, 75 k-points, bands at 320 k-points): 14 s each on 16 vCPUs (Intel Xeon).", "BoltzTraP2, band interpolation and Boltzmann transport (8 atoms, 4 bands, 181 irreducible k-points): 10 s on 4 vCPUs (AMD EPYC).", "Together these used 13 vCPU-minutes."]}}